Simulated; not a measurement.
{"formula": "Sr6TeSe3S2", "space_group": "C2/m", "property": "relaxed structure and formation energy", "method": {"name": "r²SCAN+rVV10", "program": "dft", "known_error": "On compounds with a large volume per atom in our tests, it missed measured formation enthalpies by 0.06 eV per atom and volumes by 1.7% on average. Its competing phases and elements may have used any of our builds. Put on one zero, their energies agreed within 0.13 meV per atom in nine of ten, but about one magnetic run in fifty ended in another state."}, "notes": ["A learned potential took the relaxation's first steps, and DFT finished it. No distortion of lower symmetry was looked for, except any that an order of spins or orbitals brings, so the crystal may be unstable against one.", "The values with spin–orbit coupling rest on a further run, with no atom moved. All the others leave it out.", "The hull is built from a list of measured and predicted phases of these elements, in the same method. Most of those were relaxed by a learned potential and then loosely by DFT, which in a few left the potential's cell as it was.", "A label such as Sr1 counts that element's sites, in the structure's order.", "Our list of phases has no other structure of this formula, so none was compared.", "The gap in r²SCAN+rVV10 is typically 20 to 30% too narrow, by our tests.", "With spin–orbit coupling a gap in r²SCAN+rVV10 is usually too narrow, so it needn't be nearer the real one than the gap without."], "values": {"formation_energy_eV_per_atom": -2.334, "energy_above_hull_meV_per_atom": 30, "cohesive_energy_eV_per_atom": 4.7, "band_gap_eV": 2.32, "gap_is_direct": false, "least_direct_gap_eV": 2.43, "density_g_per_cm3": 4.34, "volume_Å3_per_atom": 30.44, "magnetic_order": "none", "formation_energy_with_spin_orbit_eV_per_atom": -2.332, "band_gap_with_spin_orbit_eV": 2.18, "least_direct_gap_with_spin_orbit_eV": 2.29, "dimensions_of_bonding": 3, "is_polar": false, "nearest_neighbours_Å": {"Sr–S": 3.03, "Sr–Se": 3.05, "Sr–Te": 3.2}, "neighbours": {"Sr1": "3 S (1 at 3.03 and 2 at 3.07 Å) and 3 Se (2 at 3.15 and 1 at 3.18 Å) [SrS₃Se₃ octahedron]", "Sr2": "3 Se (1 at 3.05 and 2 at 3.18 Å), 2 S at 3.10 Å and 1 Te at 3.22 Å [SrSe₃S₂Te octahedron]", "Sr3": "3 Se (2 at 3.05 and 1 at 3.16 Å), 1 S at 3.09 Å and 2 Te at 3.20 Å [SrSe₃STe₂ octahedron]", "Te": "6 Sr (4 at 3.20 and 2 at 3.22 Å)", "Se1": "6 Sr (4 at 3.05 and 2 at 3.18 Å)", "Se2": "6 Sr at 3.05 to 3.18 Å", "S": "6 Sr at 3.03 to 3.10 Å"}, "lowest_mixture_of_other_formulas": [{"formula": "SrSe", "space_group": "Fm-3m", "share_of_atoms": 0.5, "formation_energy_eV_per_atom": -2.388, "structure_is_from": "the Materials Project"}, {"formula": "SrS", "space_group": "Fm-3m", "share_of_atoms": 0.333, "formation_energy_eV_per_atom": -2.489, "structure_is_from": "the Materials Project"}, {"formula": "SrTe", "space_group": "Fm-3m", "share_of_atoms": 0.167, "formation_energy_eV_per_atom": -2.04, "structure_is_from": "the Materials Project"}], "energy_above_that_mixture_meV_per_atom": 30}, "structure": {"cell": {"a": 19.232, "b": 4.412, "c": 8.846, "beta": 103.22}, "sites": [["Sr", "4i", 0.1696, 0, 0.5786], ["Sr", "4i", 0.1718, 0, 0.0929], ["Sr", "4i", 0.4969, 0, 0.736], ["Te", "2a", 0, 0, 0], ["Se", "2c", 0, 0, 0.5], ["Se", "4i", 0.3346, 0, 0.1693], ["S", "4i", 0.3317, 0, 0.663]], "relaxed_in": "r²SCAN+rVV10", "before_relaxation": {"source": "a calculated one from the Alexandria database", "space_group": "C2/m", "cell": {"a": 19.408, "b": 4.449, "c": 8.93, "beta": 103.22}, "sites": [["Sr", "4i", 0.1699, 0, 0.5783], ["Sr", "4i", 0.1718, 0, 0.093], ["Sr", "4i", 0.4969, 0, 0.736], ["Te", "2a", 0, 0, 0], ["Se", "2c", 0, 0, 0.5], ["Se", "4i", 0.3344, 0, 0.1695], ["S", "4i", 0.3316, 0, 0.6629]]}}, "notes_on_the_results": {"notes": ["Through its 3 Se and 3 S, Sr1 shares edges with 12 Sr, and corners with 6 Sr (Sr–S/Se–Sr 176 to 180°). Through its 1 Te, 3 Se and 2 S, Sr2 shares edges with 12 Sr, and corners with 6 Sr (Sr–S/Se/Te–Sr 176 to 180°). Through its 2 Te, 3 Se and 1 S, Sr3 shares edges with 12 Sr, and corners with 6 Sr (Sr–Se/S/Te–Sr 177 to 180°).", "The formation energy is relative to fcc Sr (ferromagnetic in r²SCAN+rVV10, unlike the real metal; the moments lower that metal by about 8 meV per Sr atom), trigonal Te, trigonal Se and orthorhombic S₈.", "No moments survive from a start with parallel spins.", "The band gap is indirect, from Γ to the zone-boundary point k = (1, 0, 0). The least direct gap lies at the zone-boundary point k = (1, 0, 0). Here k is in the reciprocal axes of the conventional cell."]}, "run_times": {"relaxation_and_ground_state": ["The learned potential PET-MAD, first guess at the structure, which DFT may not use (12 atoms): 11 s on 4 vCPUs (Intel Xeon).", "r²SCAN+rVV10 single point, 2 runs (12 atoms): 10 s (25 k-points) and 19 s (24 k-points, spin-polarised) on 4 vCPUs (AMD EPYC).", "r²SCAN+rVV10 single point (12 atoms, 120 k-points): 10 s on 16 vCPUs (AMD EPYC).", "r²SCAN+rVV10 relaxation (12 atoms, 24 k-points, 5 steps): 9 s on 16 vCPUs (AMD EPYC).", "r²SCAN+rVV10 single point with band energies, 2 runs (12 atoms, 24 k-points): 7 s (bands at 32 k-points) and 13 s (bands at 64 k-points) on 16 vCPUs (AMD EPYC).", "r²SCAN+rVV10+SOC single point with band energies, 2 runs (12 atoms, 25 k-points): 14 s (bands at 10 k-points) and 18 s (with a search for the band edges over many further k-points) on 16 vCPUs (AMD EPYC).", "Together these used 22 vCPU-minutes."]}}